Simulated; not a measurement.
{"formula": "CoGa3", "space_group": "P4_2/mnm", "property": "relaxed structure and ground state", "method": {"name": "r²SCAN+D3", "program": "dft", "in_general": "The crystal is relaxed with density functional theory in a plane-wave PAW code, using r²SCAN+D3, with spin. That is r²SCAN, a meta-GGA functional, with the D3(BJ) correction for dispersion forces. DFT starts from a learned potential's guess (PET-MAD or PET-OMat) where that lies near the starting structure, and from the starting structure too where the guess goes far. A few collinear magnetic orders are tried wherever a moment survives, and the relaxation keeps the starting symmetry unless such an order lowers it. All this is at 0 K, for perfectly ordered crystals, without zero-point energy, spin–orbit coupling or a Hubbard U. D3 adds an attraction between pairs of atoms, whose strength goes by their elements and their numbers of neighbours. It is used with Becke–Johnson damping and without its three-body term. D4 has one, but its pair terms differ too, since they depend on charges and have other fitted numbers. In the binding between layers, chains or molecules, that difference outweighed the triples in about half of 38 crystals that we compared. For some elements the pairs' strength can change abruptly with the number of neighbours, which put steps of up to 75 meV per atom in the energies of their measured crystals as we scaled the cells. Such steps turned up with Cr, Mn, Fe, Co, Ni, Ge, Mo, Tc, Ru, Pd, In, Sn, W, Re, Tl and Pb, though seldom with some of them.", "caveats": ["r²SCAN puts the magnetic metals Cr, Fe and Co too low in energy beside many of their compounds, so one that has been made can seem unstable, most of all where that element is among its competing phases. In our tests, the formation energies of CoSb, Co₂P, Zr₂Co, HfCo₂, FeGe, FeSi and Cr₃Si lay about 0.1 to 0.2 eV per atom above measured ones, but those of Pt's alloys with Cr or Fe (CrPt₃, FePt, FePt₃ and Fe₃Pt) lay about as far below."]}, "notes": ["r²SCAN puts the magnetic metals Cr, Fe and Co too low in energy beside many of their compounds, so one that has been made can seem unstable, most of all where that element is among its competing phases. In our tests, the formation energies of CoSb, Co₂P, Zr₂Co, HfCo₂, FeGe, FeSi and Cr₃Si lay about 0.1 to 0.2 eV per atom above measured ones, but those of Pt's alloys with Cr or Fe (CrPt₃, FePt, FePt₃ and Fe₃Pt) lay about as far below.", "The dispersion term of r²SCAN+D3 can change abruptly with an atom's number of neighbours. As we scaled measured crystals' cells, this put steps of up to 15 meV per atom in the energies of some with Co. We didn't check this crystal or its elements' references for such a step. One could make its cell and energy wrong."], "structure": {"cell": {"a": 6.153, "c": 6.357}, "sites": [["Co", "4f", 0.1553, 0.1553, 0], ["Ga", "4c", 0, 0.5, 0], ["Ga", "8j", 0.3482, 0.3482, 0.2565]], "relaxed_in": "r²SCAN+D3", "starting_structure": "a measured one from the Crystallography Open Database", "before_relaxation": {"space_group": "P4_2/mnm", "cell": {"a": 6.23, "c": 6.431}, "sites": [["Co", "4f", 0.1538, 0.1538, 0], ["Ga", "4c", 0, 0.5, 0], ["Ga", "8j", 0.348, 0.348, 0.2546]]}}, "values": {"volume_Å3_per_atom": 15.04, "density_g_per_cm3": 7.4, "formation_energy_eV_per_atom": -0.2, "band_gap_eV": 0.0, "magnetic_order": "none"}, "measured": ["Measured at an unlisted temperature: a = 6.230 Å and c = 6.431 Å (Journal of Solid State Chemistry 164, 100, 2002; COD 1536084). The relaxed volume is 3.6% smaller. In the measured cell, the relaxed fractional coordinates put every atom within 0.02 Å of its measured place."], "notes_on_the_results": {"notes": ["Relaxed CoGa₃: space group P4_2/mnm, 16 atoms in the primitive cell, 15.04 Å³ per atom, 7.40 g/cm³", "Neighbours: Co has 8 Ga (2 at 2.33, 2 at 2.34 and 4 at 2.44 Å) and 1 Co at 2.70 Å. Ga1 has 2 Co at 2.33 Å (180° apart) and 8 Ga (4 at 2.80 and 4 at 2.85 Å). Ga2 has 3 Co (1 at 2.34 and 2 at 2.44 Å) and 5 Ga (1 at 2.64, 2 at 2.80 and 2 at 2.85 Å).", "Formation energy: −0.200 eV per atom, from ferromagnetic fcc Co (space group Fm-3m; r²SCAN+D3 puts this form 24 meV per atom lower than hcp Co) and α-Ga (space group Cmce).", "Magnetism: no moments. No lower state came from starting with parallel or opposed spins.", "Band gap (r²SCAN+D3): none, so it is a metal. Its electrons could fill whole bands, but these overlap the next by at least 0.70 eV. The density of states at the Fermi level, averaged over about 0.1 eV, is 0.19 per eV per atom."]}, "run_times": {"this_calculation": ["r²SCAN+D3 single point, 6 runs (16 atoms): from 8 s (128 k-points, light settings) to 34 s (36 k-points, spin-polarised) on 4 vCPUs (AMD EPYC), summing to 2.1 min.", "r²SCAN+D3 single point, 5 runs (spin-polarised, light settings): from 8 s (16 atoms, 128 k-points) to 27 s (32 atoms, 4×4×4 k-mesh) on 16 vCPUs (AMD EPYC), summing to 76 s.", "r²SCAN+D3 relaxation (16 atoms, 150 k-points, 5 steps): 7 s on 16 vCPUs (AMD EPYC).", "r²SCAN+D3 single point with band energies, 2 runs (16 atoms, 192 k-points): 41 s (bands at 100 k-points) and 72 s (bands at 294 k-points) on 16 vCPUs (AMD EPYC).", "r²SCAN+D3 single point with band energies, 2 runs (16 atoms, 192 k-points): 13 s (bands at 12 k-points) and 15 s (bands at 29 k-points) on 4 vCPUs (AMD EPYC).", "s-dftd3, D3 dispersion energies at several volumes (16 atoms): 1 s on 4 vCPUs (AMD EPYC).", "Together these used 63 vCPU-minutes."]}}